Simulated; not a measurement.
{"formula": "Sc2Zr5In", "space_group": "Amm2", "property": "magnetic ground state among collinear orders", "method": {"name": "r²SCAN", "program": "dft", "known_error": "On metals with no moment on V to Ni or in an f shell in our tests, it told rightly whether a magnet has a net moment or is an antiferromagnet in 4 of 7, gave moments to 7 of 18 that have no magnetic order, and made weak magnets' moments several times too large. Its competing phases and elements may have used any of our builds. Put on one zero, their energies agreed within 0.13 meV per atom in nine of ten, but about one magnetic run in fifty ended in another state."}, "caution": "Some of these results are doubtful; see the notes after them.", "structure": {"cell": {"a": 5.135, "b": 6.473, "c": 11.201}, "sites": [["Sc", "2a", 0, 0, 0], ["Sc", "2b", 0.5, 0, 0.338], ["Zr", "2a", 0, 0, 0.507], ["Zr", "4d", 0, 0.2451, 0.7543], ["Zr", "4e", 0.5, 0.2441, 0.5851], ["In", "2b", 0.5, 0, 0.8384]], "relaxed_in": "r²SCAN", "starting_structure": "a calculated one from the Open Quantum Materials Database"}, "values": {"magnetic_order": "none", "kind_of_order_is_decided_in_this_method": true, "net_moment_μB_per_formula_unit": 0.0, "list_of_orders": [{"order": "parallel spins", "energy_meV_per_magnetic_atom": -0.4}, {"order": "no moments", "energy_meV_per_magnetic_atom": 0}]}, "ground_state": {"method": "r²SCAN", "program": "dft", "energy_above_hull_meV_per_atom": 92}, "notes_on_the_results": {"notes": ["By their coarse meshes of k-points, the list's energies can be several meV off.", "No state is clearly lower than this one, of those found from 11 collinear starts. The list's distances and energies, per magnetic atom, are from rougher runs with fewer k-points, on the structure relaxed from parallel spins. With the two compared states relaxed and with the full k-points, the lowest of them lies 0.2 meV per magnetic atom below this state, which is too little to count. The atoms that count as magnetic here are all of the Sc and 2/5 of the Zr."]}}